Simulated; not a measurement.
{"fragment": "MoBr", "formula": "MoBr", "face": "β-Mo₂N(001)", "about": "Part of a network of reactions for the thermal atomic layer deposition of Mo2N on itself. The slab was cut from the crystal at rev-vdW-DF2's lattice (a = 4.244, c = 7.987 Å), and is 10.3 Å thick, with its lowest 67% of atoms held and Mo and N outermost. In rev-vdW-DF2 it had the lowest surface energy of 12 endings with the film's own formula, of 8 low-index faces that aren't polar, each in its smallest cell. In rev-vdW-DF2's tests of this slab with Cl, CO and an adatom, a finer k-mesh than the energies' moved an energy of adsorption by up to 0.03 eV (1.3%), a wider cell (where the site was the same) by 0.01 eV (0.4%), and more held layers by 0.01 eV (0.6%), where the percentages are of those energies' mean size. In rev-vdW-DF2 3.5% of the bulk crystal's phonon modes are imaginary, down to 125i cm⁻¹, so it may distort, though this slab didn't. By that functional's static energies this ending would take up more N wherever the film is stable, so a lone fragment here binds to a face that would probably be partly covered. Vibrations are taken on a rigid slab, so by the reduced mass the stretch of a bond to one of its N, other than H's, can be a quarter or more too low. The film is taken to be this form of the crystal, though it may grow in another, or be amorphous.", "method": "Plane-wave PAW DFT. rev-vdW-DF2 made the structures and vibrations, from starts that learned potentials proposed, and r²SCAN+rVV10, optB88-vdW and RPBE are single points on those structures. optB88-vdW is close kin to rev-vdW-DF2, so their agreement shows little, and RPBE has no dispersion, so it binds large fragments too weakly. A star marks what is adsorbed. Each fragment is alone in its cell on a clean face, where a film that grows is crowded and rough. Energies are electronic, with no zero-point energy unless they say so. The slab is Mo72N36, with its lowest 72 atoms held, in a cell of 1.08 nm² by 27.5 Å, with a dipole correction. Its k-mesh is 2×2 shifted for structures and 3×3 shifted for energies, which are extrapolated from a Gaussian smearing of 0.2 eV. Each energy had a search for lower electronic states. rev-vdW-DF2's also tested for a magnet, and the other methods have spin only where it found one. Free molecules and solids were relaxed in rev-vdW-DF2 too, in cells and meshes of their own, and each method has one cutoff for them and the slab. Atoms count as bonded within 1.22 times the sum of their covalent radii plus 0.1 Å, and hollows of different stacking aren't told apart. Wavenumbers are with the slab held still, so by the reduced mass the stretch of a bond to one of its atoms is too low, by up to about half where that atom is much the lighter.", "search": "The learned potential PET-MAD relaxed 40 starts, which were made by docking it at random sites. It then tried 16 changes to the lowest. Another learned potential relaxed 48 more starts. DFT relaxed 5 of the proposed structures.", "known_errors": ["Against 9 binding energies of H, O and small molecules on Ru, Rh and Ir, derived from measurements, the mean absolute error was 0.33 eV (29% of the mean size) in rev-vdW-DF2, 0.49 (43%) in r²SCAN+rVV10, 0.33 (29%) in optB88-vdW and 0.29 (25%) in RPBE. In rev-vdW-DF2, all of them were too strong. RPBE's error is mostly that of NH₃ and two alkanes, which it binds too weakly or not at all. In rev-vdW-DF2, 7 differences between them of over 0.2 eV (0.61 on average) were 25% off, and 100% had the right sign. So rev-vdW-DF2 missed our pass mark (0.2 eV and 25%, with differences under 50% off and 85% right in sign). Trends between faces are barely tested. No measured case had a halogen, a precursor or a large ligand, or was on Mo or a compound.", "In all 26 whole reactions that were checked against tabulated enthalpies (of metal halides, carbonyls and RuO₄), all four methods put the way from the gaseous precursor to the film too far uphill, by a mean 1.6 to 1.9 eV a molecule (47% to 57% of the mean size). Their spread doesn't show this error, and how it's shared among the steps is unknown.", "A random 75 early fragments were searched again, about three times as hard and from another seed. In rev-vdW-DF2 that found a state over 0.1 eV lower (3% of a mean formation energy) in 6 of them, by at most 0.8 eV. The larger ones among them had had about 50 to 65 starts on PET-MAD, where later ones have 112."], "first_starts_that_became_something_else_on_PET-MAD": {"Mo* + Br*": 1}, "formation_energy_eV": {"reaction": "Mo(solid) + HBr(g) → MoBr* + 0.5 H2(g)", "rev-vdW-DF2": -0.44, "r²SCAN+rVV10": -0.51, "optB88-vdW": -0.58, "RPBE": -0.16, "range": "0.42 eV, 99% of their mean size (0.14 eV without RPBE)", "signs": "agree"}, "in_rev-vdW-DF2": {"bonded": "Mo to 5 Mo", "bonds_to_the_slab_Å": {"Mo1–Mo(s)": [2.56, 2.57, 2.58, 2.59, 3.34]}, "own_bonds_Å": {"Mo1–Br2": 2.42}, "bader_charge_e": -0.17, "bader_charges_e": {"Mo1": 0.34, "Br2": -0.51}, "work_function_eV": {"clean": 4.15, "with_it": 4.87}, "d_band_centre_of_the_bonded_atoms_when_clean_eV": -0.33, "largest_move_of_a_slab_atom_Å": 0.1, "wavenumbers_cm-1": "24 24 120 121 135 294", "poses_and_their_eV_above_it_on_the_structures_mesh": [["Mo to 5 Mo", 0.0], ["Mo to 5 Mo; Br to 1 Mo", 0.15], ["Mo to 5 Mo; Br to 1 Mo", 0.17]], "structure_Å": "Mo1 0.00 0.00 1.28; Br2 0.00 -0.01 3.70; Mo(s) 0.00 0.00 -2.06; Mo(s) -1.48 -1.46 -0.25; Mo(s) 1.48 1.47 -0.25; Mo(s) -1.46 1.48 -0.22; Mo(s) 1.47 -1.47 -0.22"}, "run_times": ["a search for a fragment's poses with the learned potential PET-MAD (110 atoms): 326 s on 16 vCPUs (Intel Xeon).", "relaxations with a learned potential, and not DFT (110 atoms): 8 s on one shared H100.", "rev-vdW-DF2 relaxation of a slab, 6 runs (108 to 110 atoms): 56 to 382 s each on 16 vCPUs (AMD EPYC, Intel Xeon).", "rev-vdW-DF2 single point on a slab, with a search for lower electronic states, 3 runs (108 to 110 atoms): 31 to 1,487 s each on 16 vCPUs (AMD EPYC, Intel Xeon).", "r²SCAN+rVV10 single point on a slab, with a search for lower electronic states, 2 runs (108 to 110 atoms): 227 to 268 s each on 16 vCPUs (AMD EPYC).", "optB88-vdW single point on a slab, with a search for lower electronic states, 2 runs (108 to 110 atoms): 66 to 95 s each on 16 vCPUs (AMD EPYC, Intel Xeon).", "RPBE single point on a slab, with a search for lower electronic states, 2 runs (108 to 110 atoms): 103 to 122 s each on 16 vCPUs (AMD EPYC, Intel Xeon).", "rev-vdW-DF2 force constants of an adsorbate by finite differences in the DFT code (110 atoms): 351 s on 16 vCPUs (AMD EPYC)."]}